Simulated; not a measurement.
{"material": "amorphous Ti₇₁Zr₂₉ oxide", "nominal_atomic_percent": {"O": 66.67, "Ti": 23.67, "Zr": 9.67}, "how_its_cells_were_made": "The learned potential PET-MAD-S 1.6 cooled 6 melts of about 102 atoms (starting temperature 3300 to 3800 K) at 72 to 84 K/ps, with its pressure corrected to DFT's, to 45% of their starting temperature, and then to 300 K in a few ps. VASP, in r²SCAN+rVV10 without spin, then relaxed each glass's atoms and volume at 0 K. Springs kept the hot anions from pairing. So fast a quench leaves more disorder than a real glass has, and the composition may really crystallise or unmix.", "cell": "Number 6 of 6. One cell's values scatter about the glass's.", "atoms_in_the_cell": {"O": 68, "Ti": 24, "Zr": 10}, "structure": {"method": "A learned potential's quench, last relaxed in r²SCAN+rVV10 by our DFT code.", "cubic_cell_side_angstrom": 10.366, "positions_angstrom": {"O": [[6.51, 5.5, 2.69], [10.29, 3.7, 4.97], [5.26, 5.76, 7.53], [8.13, 7.41, 1.85], [4.97, 4.04, 4.79], [0.51, 9.07, 9.57], [8.9, 5.21, 3.72], [5.57, 4.7, 10.31], [5.01, 1.73, 4.03], [1.68, 9.02, 4.48], [9.07, 1.99, 6.57], [5.13, 7.11, 1.45], [8.24, 2.06, 1.64], [2.4, 6.77, 3.51], [9.58, 1.46, 8.95], [9.99, 1.26, 3.54], [10.35, 9.2, 2.11], [2.14, 7.85, 1.06], [8.97, 7.68, 4.62], [1.13, 0.28, 7.25], [3.92, 4.71, 2.37], [0.52, 3.64, 2.36], [1.38, 2.96, 8.08], [7.22, 3.64, 6.73], [8.53, 9.49, 7.82], [2.76, 2.35, 6.27], [7.1, 5.75, 5.31], [8.05, 10.1, 0.58], [0.27, 6.21, 1.8], [4.0, 8.72, 3.01], [5.84, 7.56, 9.61], [9.44, 10.02, 5.61], [6.21, 7.87, 4.15], [3.73, 9.53, 10.22], [9.76, 3.65, 9.66], [1.69, 3.74, 0.2], [3.28, 7.6, 8.79], [4.41, 10.02, 5.35], [4.19, 6.85, 5.36], [10.19, 7.39, 7.33], [0.28, 1.31, 1.02], [0.82, 6.13, 5.39], [5.84, 8.65, 7.04], [6.75, 0.72, 5.68], [7.68, 7.2, 7.25], [6.02, 3.03, 1.73], [3.67, 0.31, 7.62], [2.3, 1.56, 4.04], [2.4, 8.58, 6.73], [5.18, 2.23, 7.17], [7.68, 5.07, 8.87], [5.3, 0.33, 1.68], [7.24, 2.51, 9.17], [2.4, 5.68, 7.07], [2.33, 1.16, 9.57], [2.32, 0.15, 1.96], [4.66, 2.09, 10.1], [0.09, 6.11, 9.71], [3.78, 3.89, 8.62], [6.23, 10.36, 8.8], [9.58, 4.64, 7.16], [8.42, 4.73, 1.1], [3.32, 5.72, 10.31], [2.37, 4.17, 4.43], [7.66, 2.91, 4.31], [3.17, 2.47, 1.84], [8.36, 7.49, 9.69], [7.69, 0.02, 3.36]], "Ti": [[5.95, 6.88, 6.16], [3.69, 3.12, 3.64], [2.12, 8.82, 2.67], [9.14, 0.3, 1.87], [3.68, 0.77, 0.78], [6.97, 8.61, 8.68], [3.9, 3.98, 0.65], [3.79, 7.63, 0.28], [9.01, 8.23, 6.35], [8.54, 0.96, 4.73], [3.21, 2.17, 8.05], [8.57, 4.3, 5.39], [5.96, 2.68, 5.41], [7.79, 6.83, 3.55], [2.28, 7.27, 5.48], [1.15, 1.87, 2.61], [0.06, 4.7, 0.67], [8.72, 3.1, 8.2], [9.7, 0.46, 7.44], [3.57, 5.84, 8.39], [0.79, 2.27, 9.79], [5.49, 0.14, 7.06], [7.52, 3.71, 2.38], [9.14, 6.18, 8.36]], "Zr": [[2.22, 9.39, 8.67], [4.55, 6.52, 3.31], [6.68, 1.39, 0.46], [6.92, 6.23, 0.54], [1.37, 4.05, 6.33], [2.5, 0.2, 5.65], [5.92, 3.9, 8.43], [5.56, 9.98, 3.67], [0.74, 5.3, 3.57], [10.05, 7.87, 0.59]]}}, "density": {"method": "The volume that VASP's r²SCAN+rVV10 gave after the learned potential's quench.", "known_error": "It was 4% from the measured density (root mean square) in 45 oxide glasses and dense films.", "g_per_cm3": 4.69}, "thermal_conductivity": {"method": "Calculated by the harmonic theory of Allen and Feldman, in r²SCAN+rVV10 without spin, by our plane-wave PAW DFT code. That relaxed the cell's atoms again at its volume, to 0.003 eV/Å, and found its force constants by perturbation theory, at 500 eV and Γ. They were interpolated to 4×4×4 wavevectors, with the long-ranged forces of the Born charges. A mode's diffusivity sums its couplings to the others by the heat flux, and we gave that sum's delta function a Gaussian's standard deviation of 1.2 meV, which is four spacings of the lower half of the modes. The modes have Bose–Einstein statistics, and the structure is frozen at every temperature. Anharmonicity, the long free paths of sound waves, any electrons' heat and a film's interfaces are left out.", "known_error": "It usually reads low, and it failed its check on films. For about 55 bulk oxide glasses at room temperature, it gave a median 0.8 of the measured value, and 0.65 to 1.1 for eight in ten. About a quarter of those were measured as diffusivities, which we multiplied by our own heat capacities. For 19 oxide and nitride films the median was 0.8 too, but that range was 0.5 to 1.6, and it predicted the changes between one laboratory's films no better than assuming none. In–Zn and In–Ga–Zn oxides read 0.45 to 0.75, and no oxide of Hf or Zr could be checked. Other temperatures are nearly unchecked, and the cold values can be much lower still, as Si₃N₄'s was at 100 K.", "at_300_k_w_per_m_k": 1.17, "along_x_y_and_z_at_300_k_w_per_m_k": [1.09, 1.19, 1.25], "by_temperature_w_per_m_k": {"100 K": 0.483, "150 K": 0.743, "200 K": 0.937, "250 K": 1.08, "300 K": 1.17, "400 K": 1.3, "500 K": 1.37, "600 K": 1.41}}, "dielectric_response": {"method": "Perturbation theory in r²SCAN+rVV10 by our DFT code, on a shifted 2×2×2 mesh, with the ions' part from the harmonic modes at Γ. One soft mode can dominate that part in a cell.", "known_error": "These weren't themselves checked against measurements. In 356 oxide cells both constants were a median 2% above those of a method in VASP, whose static constant erred by about 25% against measured oxides. That one was 1.6 to 1.8 times too high for five of nine films with much La or Zr, and only 0.4 to 0.6 of the four highest measured constants, those of Nb₂O₅, SrTa₂O₆, LaLuO₃ and a bismuth borate.", "electronic_dielectric_constant": 5.73, "static_dielectric_constant": 33.1, "mean_born_charges_e": {"O": -2.66, "Ti": 5.24, "Zr": 5.53}}, "run_times": ["r²SCAN+rVV10 relaxation, perturbation theory with a field and Allen–Feldman sums in our DFT code (102 atoms): 531 s on 16 vCPUs (AMD EPYC)."]}